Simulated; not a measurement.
{"property": "hyperfine couplings of a paramagnetic defect, as ESR and ENDOR would see them", "host": "α-quartz SiO₂", "formula": "SiO2", "defect": "Ge on a site of Si next to Zr on a site of Si", "symbol": "Ge_Si–Zr_Si", "charge": -1, "spin_S": "1/2", "method": "Every coupling is calculated by DFT, and not measured, in the plane-wave PAW program VASP 6.6.1 (a patched build), with the tensors as in Szász, Hornos, Marsman and Gali (Phys. Rev. B 88, 075202). Each is under its method's name: the screened hybrid HSE06; DD-PBE0, an unscreened hybrid with a share of 1/ε∞ = 0.417 of exact exchange (with ε∞ from r²SCAN in our DFT code); the meta-GGA r²SCAN; or the GGA PBEsol. With less exact exchange a trapped carrier tends to spread further. The cell has 144 sites, on r²SCAN's lattice from our DFT code, with the Γ point alone, a cutoff of 400 eV and the PAW files Ge_d_GW, O, Si_GW and Zr_sv_GW. The starting structure and the spin came from an earlier search over sites, shapes and spins, in r²SCAN and HSE06 in our DFT code. HSE06 relaxed it at that spin, aiming at forces under 0.05 eV/Å. Each method was then made self-consistent at that one structure and spin, from HSE06's orbitals. The contact term includes VASP's perturbative term for the core's polarisation at O, which VASP finds with a GGA's potential in every method. It leaves out the frozen core's polarisation at Ge, Si and Zr. The calculation is scalar-relativistic, with no spin–orbit coupling, and so has no g shift and no orbital term. It has no vibrations either. Nuclear spins, moments and abundances are from EasySpin's table, after Stone (IAEA INDC(NDS)-0658 and 0650).", "lab_check": "For nuclei other than transition-metal guests' own, the method passed its check against 73 measured couplings of 45 centres: HSE06's median error in a coupling's size was 7%, with 65 within 30%. DD-PBE0's was 7%, r²SCAN's 10% and PBEsol's 19%. HSE06's median error in 16 measured quadrupole couplings' sizes was 8%, and 58 of 71 centres had the point group of their source's model. Signs weren't checked, and many of the measured values were read from abstracts or from others' tables. Another 8 measured centres have no finished calculation.", "known_error": "In tests in HSE06 on a few centres, the largest coupling of the atom with the most spin changed by up to 7% in a cell twice as large (5 centres, in SiC, AlN, Si₃N₄ and HfO₂), by up to 3% with a higher cutoff and finer grids (9 centres), and by under 1% when relaxed further (10). In the first two of those tests, weaker couplings changed by up to 11% and 6%. All of those were at the Γ point. For five more centres in smaller cells of InGaZnO₄, In₂O₃ and ZnO, three of them at a mean-value point, the higher cutoff and finer grids changed none by over 4%. In narrower gaps the spin reaches further, and the errors are larger: for Se⁺ in Si, in PBEsol, 512 sites on a mesh changed the nearest Si's coupling by about 20%, and a weaker one by over a factor of two. Each PAW file was tested on a few small radicals or free ions, against all-electron X2C in PySCF in the same functional, with the coupling's operator by our own code. Each isotope below has VASP's error in a for the worst test with s-like spin, and for the worst with pure p or d spin, whose a comes from polarisation alone, where there was such a test. Those errors are percentages of the all-electron HSE06 value, and a positive one lies on the side away from zero. With p or d spin, much of r²SCAN's and PBEsol's difference from HSE06 in a is this error in the core's treatment, so b and the atoms' spins compare the functionals more fairly. The field gradients weren't tested in that way. Quadrupole couplings of B, Zn, Ga, Ge and In may be somewhat off. Searching 61 defects again, with three times the random moves, found a lower state at 7 of their 183 stable charges (4%).", "definitions": "Couplings are for H = S·A·I, with the state's whole spin S, and include the sign of the isotope's magnetic moment. The isotropic part a is the contact term. The axial part b is half of the dipolar principal value of largest size, so an axial tensor has a + 2b along its axis and a − b across it. At g = 2, 28.0 MHz splits a line by 1 mT. Vzz is the electric field gradient's principal value of largest size, and η is |Vxx − Vyy|/|Vzz|. In the methods other than HSE06, b and Vzz are from the principal values whose axes lie nearest to HSE06's. An atom's spin is the net spin, in electrons, of all the space that is nearer to it than to any other atom, so a vacancy's is shared among its neighbours. The parts by angular momentum are those within its PAW sphere, which misses much of a diffuse orbital and can take in some of a neighbour's. Places are in Å from the defect's middle. They and the axes are in the Cartesian frame of the primitive cell below. A small v is a vacancy.", "notes": ["The search met a lower state, at this charge or another, in which the host had rearranged further or another defect had formed. That state wasn't taken as a start.", "A small a of Zr is rough, and wasn't used in finding the point group. The couplings were calculated with VASP's fine grid doubled. "], "structure_in_HSE06": {"in_words": "One Ge lies 0.61 Å from a 4-fold site of Si, with 4 O at 1.80 to 1.95 Å. One Zr lies 0.44 Å from a 4-fold site of Si, with 5 O at 1.92 to 2.57 Å. Those two atoms are 3.15 Å apart.", "atoms_as_element_x_y_z_spin": ["Ge -0.41 1.28 0.83 0.54", "Zr 0.41 -1.28 -0.83 0.00", "O -0.76 0.23 -0.59 0.02", "O -1.33 0.35 2.08 0.04", "O -1.66 2.52 0.32 0.13", "O 1.63 -0.88 -2.29 0.00", "O 1.46 -2.31 0.45 0.00", "O 1.26 0.29 1.03 0.16", "O -0.60 -2.70 -1.75 0.00"]}, "spin_on_all_atoms_by_element": {"HSE06": {"Ge": 0.54, "O": 0.44, "Si": 0.02, "Zr": 0.0}, "DD-PBE0": {"Ge": 0.55, "O": 0.43, "Si": 0.02, "Zr": 0.0}, "r²SCAN": {"Ge": 0.53, "O": 0.45, "Si": 0.02, "Zr": 0.0}, "PBEsol": {"Ge": 0.49, "O": 0.47, "Si": 0.03, "Zr": 0.01}}, "isotopes": {"⁷³Ge": {"I": "9/2", "γ/2π_MHz/T": -1.49, "Q_barn": -0.19, "natural_abundance_percent": 7.73, "tests_on_radicals": {"with s-like spin": {"all_electron_a_in_HSE06_MHz": -209, "VASP's_error_percent": {"HSE06": -3, "r²SCAN": -4, "PBEsol": 0}}, "with pure p spin": {"all_electron_a_in_HSE06_MHz": -60.2, "VASP's_error_percent": {"HSE06": -12, "r²SCAN": -18, "PBEsol": 1}}, "VASP's_error_in_b_in_HSE06_percent": -1}}, "⁹¹Zr": {"I": "5/2", "γ/2π_MHz/T": -3.975, "Q_barn": -0.176, "natural_abundance_percent": 11.22, "tests_on_radicals": {"with pure d spin": {"all_electron_a_in_HSE06_MHz": 241, "VASP's_error_percent": {"HSE06": 16, "r²SCAN": 58}}, "with s-like spin": {"all_electron_a_in_HSE06_MHz": -255, "VASP's_error_percent": {"HSE06": -12, "r²SCAN": -9, "PBEsol": -10}}, "VASP's_error_in_b_in_HSE06_percent": 0}}, "¹⁷O": {"I": "5/2", "γ/2π_MHz/T": -5.774, "Q_barn": -0.0256, "natural_abundance_percent": 0.038, "tests_on_radicals": {"with s-like spin": {"all_electron_a_in_HSE06_MHz": -275, "VASP's_error_percent": {"HSE06": 3, "r²SCAN": 15, "PBEsol": 6}}, "with pure p spin": {"all_electron_a_in_HSE06_MHz": -58.8, "VASP's_error_percent": {"HSE06": 5, "r²SCAN": 69, "PBEsol": 19}}, "VASP's_error_in_b_in_HSE06_percent": 2}}, "²⁹Si": {"I": "1/2", "γ/2π_MHz/T": -8.465, "natural_abundance_percent": 4.6832, "tests_on_radicals": {"with s-like spin": {"all_electron_a_in_HSE06_MHz": -416, "VASP's_error_percent": {"HSE06": 1, "r²SCAN": -5, "PBEsol": 2}}, "with pure p spin": {"all_electron_a_in_HSE06_MHz": -145, "VASP's_error_percent": {"HSE06": 3, "r²SCAN": -15, "PBEsol": 8}}, "VASP's_error_in_b_in_HSE06_percent": -1}}}, "about_the_shells": "No symmetry was imposed on the runs. The approximate point group has those of the crystal's operations that keep the nearby atoms within 0.07 Å (0.2 Å in a flexible network, if its bonds match), and the main spins and their couplings within 15%, in HSE06 or on a mesh if one was run. Spins and tensors are averaged over it, since the supercell and its k-point often have less symmetry than the defect. Where they split like nuclei by more than that, the group found is too low. A shell is the nuclei of one element that lie about as far from the defect's middle and whose principal values match within about 5% of the largest, by symmetry or by chance. Its values are their mean, and its place, neighbours and axis are those of one of them. Only the defect's own atoms, those with the most spin and the most strongly coupled are given, and none that lies nearly as close to the defect's image in the next cell. The values are for one frozen structure, whose spin can be gathered on fewer atoms than ESR finds. A real centre that hops or tunnels between like distortions shows their average, and one on another of the host's sites may differ.", "approximate_point_group": "C1", "shells": [{"nucleus": "⁷³Ge", "count": 1, "role": "the defect's own and the one with the most spin in HSE06", "place_Å": "-0.41 1.28 0.83", "neighbours": "4 O at 1.80 to 1.95 Å", "spin_on_each_atom": {"HSE06": 0.536, "DD-PBE0": 0.554, "r²SCAN": 0.527, "PBEsol": 0.494}, "spin_in_its_sphere_in_HSE06": {"s": 0.218, "p": 0.141, "d": 0.012}, "isotropic_a_MHz": {"HSE06": -786, "DD-PBE0": -809, "r²SCAN": -771, "PBEsol": -741}, "axial_b_MHz": {"HSE06": -16.8, "DD-PBE0": -18.0, "r²SCAN": -16.4, "PBEsol": -14.4}, "principal_values_in_HSE06_MHz": [-820, -771, -768], "axis_of_b_in_HSE06": "0.64 0.71 0.27", "quadrupole_coupling_eQVzz/h_MHz": {"HSE06": 40.1, "DD-PBE0": 44.4, "r²SCAN": 39.3, "PBEsol": 32.3}, "η_in_HSE06": 0.54}, {"nucleus": "⁹¹Zr", "count": 1, "role": "the defect's own", "place_Å": "0.41 -1.28 -0.83", "from_the_nearest_atom_with_the_most_spin_Å": 3.15, "neighbours": "5 O at 1.92 to 2.57 Å", "spin_on_each_atom": {"HSE06": 0.002, "DD-PBE0": 0.001, "r²SCAN": 0.003, "PBEsol": 0.005}, "spin_in_its_sphere_in_HSE06": {"s": 0.001, "d": 0.001}, "isotropic_a_MHz": {"HSE06": -2.88, "DD-PBE0": -2.04, "r²SCAN": -3.19, "PBEsol": -5.39}, "axial_b_MHz": {"HSE06": -0.29, "DD-PBE0": -0.27, "r²SCAN": -0.31, "PBEsol": -0.37}, "principal_values_in_HSE06_MHz": [-3.46, -2.71, -2.46], "axis_of_b_in_HSE06": "0.70 -0.69 -0.16", "quadrupole_coupling_eQVzz/h_MHz": {"HSE06": 70.9, "DD-PBE0": 71.3, "r²SCAN": 70.5, "PBEsol": 70.3}, "η_in_HSE06": 0.33}, {"nucleus": "¹⁷O", "count": 1, "place_Å": "1.26 0.29 1.03", "from_the_nearest_atom_with_the_most_spin_Å": 1.95, "neighbours": "1 Si at 1.61 Å, 1 Ge at 1.95 Å and 1 Zr at 2.57 Å", "spin_on_each_atom": {"HSE06": 0.156, "DD-PBE0": 0.153, "r²SCAN": 0.159, "PBEsol": 0.16}, "spin_in_its_sphere_in_HSE06": {"s": 0.015, "p": 0.118}, "isotropic_a_MHz": {"HSE06": -132, "DD-PBE0": -139, "r²SCAN": -138, "PBEsol": -123}, "core's_part_of_a_in_HSE06_MHz": 18.7, "axial_b_MHz": {"HSE06": -24.4, "DD-PBE0": -24.3, "r²SCAN": -25.2, "PBEsol": -24.0}, "principal_values_in_HSE06_MHz": [-181, -108, -107], "axis_of_b_in_HSE06": "-0.58 0.81 0.05", "quadrupole_coupling_eQVzz/h_MHz": {"HSE06": 3.94, "DD-PBE0": 3.96, "r²SCAN": 3.8, "PBEsol": 3.82}, "η_in_HSE06": 0.82}, {"nucleus": "¹⁷O", "count": 1, "place_Å": "-1.66 2.52 0.32", "from_the_nearest_atom_with_the_most_spin_Å": 1.83, "neighbours": "1 Si at 1.59 Å and 1 Ge at 1.83 Å", "spin_on_each_atom": {"HSE06": 0.131, "DD-PBE0": 0.129, "r²SCAN": 0.133, "PBEsol": 0.134}, "spin_in_its_sphere_in_HSE06": {"s": 0.016, "p": 0.098}, "isotropic_a_MHz": {"HSE06": -140, "DD-PBE0": -145, "r²SCAN": -145, "PBEsol": -132}, "core's_part_of_a_in_HSE06_MHz": 14.7, "axial_b_MHz": {"HSE06": -20.2, "DD-PBE0": -20.0, "r²SCAN": -20.8, "PBEsol": -20.0}, "principal_values_in_HSE06_MHz": [-180, -120, -119], "axis_of_b_in_HSE06": "0.93 -0.31 0.21", "quadrupole_coupling_eQVzz/h_MHz": {"HSE06": -4.63, "DD-PBE0": -4.68, "r²SCAN": -4.44, "PBEsol": -4.44}, "η_in_HSE06": 0.6}, {"nucleus": "¹⁷O", "count": 1, "place_Å": "-1.33 0.35 2.08", "from_the_nearest_atom_with_the_most_spin_Å": 1.81, "neighbours": "1 Si at 1.59 Å and 1 Ge at 1.81 Å", "spin_on_each_atom": {"HSE06": 0.045, "DD-PBE0": 0.043, "r²SCAN": 0.045, "PBEsol": 0.049}, "spin_in_its_sphere_in_HSE06": {"s": 0.006, "p": 0.032}, "isotropic_a_MHz": {"HSE06": -50.8, "DD-PBE0": -50.2, "r²SCAN": -52.2, "PBEsol": -52.9}, "core's_part_of_a_in_HSE06_MHz": 4.68, "axial_b_MHz": {"HSE06": -7.09, "DD-PBE0": -6.95, "r²SCAN": -7.19, "PBEsol": -7.26}, "principal_values_in_HSE06_MHz": [-65.0, -43.8, -43.6], "axis_of_b_in_HSE06": "0.54 0.79 -0.28", "quadrupole_coupling_eQVzz/h_MHz": {"HSE06": -5.35, "DD-PBE0": -5.42, "r²SCAN": -5.12, "PBEsol": -5.14}, "η_in_HSE06": 0.46}, {"nucleus": "²⁹Si", "count": 1, "place_Å": "-2.16 2.88 -1.15", "from_the_nearest_atom_with_the_most_spin_Å": 3.08, "neighbours": "4 O at 1.59 to 1.64 Å", "spin_on_each_atom": {"HSE06": 0.009, "DD-PBE0": 0.007, "r²SCAN": 0.009, "PBEsol": 0.01}, "spin_in_its_sphere_in_HSE06": {"s": 0.002, "p": 0.004, "d": 0.003}, "isotropic_a_MHz": {"HSE06": -18.7, "DD-PBE0": -16.1, "r²SCAN": -19.7, "PBEsol": -23.0}, "axial_b_MHz": {"HSE06": -2.24, "DD-PBE0": -2.17, "r²SCAN": -2.3, "PBEsol": -2.3}, "principal_values_in_HSE06_MHz": [-23.2, -16.6, -16.3], "axis_of_b_in_HSE06": "-0.15 -0.26 0.95"}, {"nucleus": "¹⁷O", "count": 1, "place_Å": "-0.76 0.23 -0.59", "from_the_nearest_atom_with_the_most_spin_Å": 1.8, "neighbours": "1 Ge at 1.80 Å and 1 Zr at 1.92 Å", "spin_on_each_atom": {"HSE06": 0.024, "DD-PBE0": 0.022, "r²SCAN": 0.024, "PBEsol": 0.029}, "spin_in_its_sphere_in_HSE06": {"s": 0.001, "p": 0.017}, "isotropic_a_MHz": {"HSE06": -10.9, "DD-PBE0": -10.5, "r²SCAN": -11.4, "PBEsol": -12.4}, "core's_part_of_a_in_HSE06_MHz": 2.85, "axial_b_MHz": {"HSE06": -4.3, "DD-PBE0": -4.11, "r²SCAN": -4.29, "PBEsol": -4.52}, "principal_values_in_HSE06_MHz": [-19.5, -6.76, -6.54], "axis_of_b_in_HSE06": "0.42 0.76 0.50", "quadrupole_coupling_eQVzz/h_MHz": {"HSE06": -3.61, "DD-PBE0": -3.7, "r²SCAN": -3.45, "PBEsol": -3.44}, "η_in_HSE06": 0.34}, {"nucleus": "¹⁷O", "count": 1, "place_Å": "-1.05 3.38 3.15", "from_the_nearest_atom_with_the_most_spin_Å": 3.2, "neighbours": "2 Si at 1.61 to 1.62 Å", "spin_on_each_atom": {"HSE06": 0.016, "DD-PBE0": 0.017, "r²SCAN": 0.016, "PBEsol": 0.017}, "spin_in_its_sphere_in_HSE06": {"s": 0.001, "p": 0.004}, "isotropic_a_MHz": {"HSE06": -9.41, "DD-PBE0": -9.12, "r²SCAN": -10.7, "PBEsol": -10.3}, "core's_part_of_a_in_HSE06_MHz": 0.55, "axial_b_MHz": {"HSE06": -1.13, "DD-PBE0": -1.14, "r²SCAN": -1.25, "PBEsol": -1.06}, "principal_values_in_HSE06_MHz": [-11.7, -8.31, -8.25], "axis_of_b_in_HSE06": "-0.37 0.62 0.69", "quadrupole_coupling_eQVzz/h_MHz": {"HSE06": -5.74, "DD-PBE0": -5.83, "r²SCAN": -5.51, "PBEsol": -5.44}, "η_in_HSE06": 0.18}], "agreement_between_methods": {"about": "Each is against HSE06. The overlap is 1 − Σ|s − s′|/Σ(|s| + |s′|) over all atoms, and is 1 where their spins are the same. The counts and the mean are over the shells above that have a principal value of 5 MHz or more in HSE06, and the mean is of the changes' sizes, in the principal value whose axis lies nearest to that of HSE06's largest.", "DD-PBE0": {"overlap_of_the_atoms'_spins": 0.98, "shells_with_the_same_sign_of_a": "7 of 7", "same_strongest_shell": true, "mean_change_in_the_largest_principal_value_percent": 4}, "r²SCAN": {"overlap_of_the_atoms'_spins": 0.99, "shells_with_the_same_sign_of_a": "7 of 7", "same_strongest_shell": true, "mean_change_in_the_largest_principal_value_percent": 5}, "PBEsol": {"overlap_of_the_atoms'_spins": 0.96, "shells_with_the_same_sign_of_a": "7 of 7", "same_strongest_shell": true, "mean_change_in_the_largest_principal_value_percent": 8}}, "host_crystal": {"space_group": "P3_221", "primitive_cell_Å": ["4.9192 0.0000 0.0000", "-2.4596 4.2602 0.0000", "0.0000 0.0000 5.4160"], "supercell_matrix": [[-2, 1, 0], [-2, -3, 0], [2, 1, 2]], "nearest_image_Å": 13}, "run_times": ["a rough start in PBEsol or PBEsol+U, an HSE06 relaxation, and the couplings in HSE06 and then in the three other methods, in VASP (144 atoms): 7,223 s on 16 vCPUs (Intel Xeon)."]}